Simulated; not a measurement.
{"material": "amorphous Si₀.₉Al₀.₁O₁.₆₇N₀.₁₉ on 4H-SiC", "family": "amorphous insulators on GaN and silicon carbide", "design": {"channel": "4H-SiC", "host": "Si", "guest": "Al", "share": 0.1, "nitrogen": 0.1}, "what": "band alignment of amorphous Si₀.₉Al₀.₁O₁.₆₇N₀.₁₉ on 4H-SiC(0001)", "method": "The line-up is the mean of 10 stacks in r²SCAN, and the insulator's edges are the median of 6 vibrating cells in dielectric-dependent PBE0. All were quenched with the learned potential PET-MAD. The channel's edges are HSE06's, with spin–orbit coupling. The code is our DFT code, but for the channel's lattice and spin–orbit shift and the permittivity, which are VASP's. The interfaces are abrupt, with no interlayer. A stack has a gap if r²SCAN gives it over 0.3 eV at its one k-point. The others are averaged in, and the barriers are unsound if they are the majority. The optical permittivity is from r²SCAN in VASP.", "check_against_measurements": {"summary": "Barriers for holes were compared with 18 photoemission values from three groups, mostly of simple oxides on GaN. A change of insulator within one group's values was 0.63 eV off, against 1.03 eV for predicting no change, but among the metal oxides alone it was hardly better than predicting no change. Barriers for electrons failed the same check (1.6 eV off, no better than no change), and oxynitrides, the interface's own dipole and the other properties are unchecked.", "properties": {"barrier for holes": {"bar": "missed, with an error in a change of 0.63 eV, where 0.5 was allowed and predicting no change gives 1.03", "least_change_taken_as_resolved": "0.65 eV"}}, "failed": {"barrier for electrons": "an error in a change of 1.63 eV, against a bar of 0.50 and 1.60 for predicting no change"}}, "known_limit": "Against 12 measured cases on GaN and SiC, ten of this method's conduction edges were within about 0.8 eV, as often high as low. MgO's was about 3 eV too low, and that of an oxide of Al and Ti 1.5 eV too high. So a change in the barrier for electrons between insulators was no better than predicting none.", "caveats": ["By our own rule, a cell is partly crystallised if its cations' strongest Bragg peak is over half a perfect crystal's. Glassy ones have 0.15 to 0.4 of it, and some lie between.", "The hybrid's gaps of these glasses can miss those of real films by about 2 eV either way. Silica's is 9.9 eV against a measured 8.9 (Afanas'ev and Stesmans, 2000), and MgO's barriers on GaN are 2.3 eV for holes and 0.1 for electrons, against a measured 1.2 and 2.8 (Supardan and colleagues, 2019)."], "against_photoemission": "This very pair wasn't compared. In the check's SiO₂ on 4H-SiC, the insulator's conduction edge over the channel's valence edge is 0.13 eV above one group's measured value, and the barrier for holes is 0.88 eV above one group's measured value. Nitrogen moves the valence edge, and this design may miss by another amount.", "percent_of_stacks_with_a_gap": 80.0, "channel_gap_ev": 3.137, "values": {"electron_barrier_ev": 2.73, "hole_barrier_ev": 2.224, "insulator_gap_ev": 8.091, "density_g_cm3": 2.316, "optical_permittivity": 2.297}, "standard_errors_of_sampling": {"electron_barrier_ev": 0.204, "hole_barrier_ev": 0.172, "insulator_gap_ev": 0.157, "density_g_cm3": 0.039, "optical_permittivity": 0.021}, "partly_crystallised_but_counted_with_the_rest": {"stacks": "0 of 10", "cells_of_the_glass": "0 of 6"}, "definitions": "The barrier for holes is the channel's valence edge less the insulator's, and that for electrons is the insulator's conduction edge less the channel's. By our own rule, the glass's valence edge passes over one filled level for every 20 anions, which in oxides usually puts it 0.2 to 0.7 eV under the highest, and with nitrogen can put it further. Its conduction edge passes over up to as many empty levels that are spread over fewer than ten atoms.", "run_times": ["r²SCAN and HSE06 on the channel's crystal in our DFT code (8 atoms): 8 s on 16 vCPUs (Intel Xeon).", "melt, quench and vibrations of the glass with PET-MAD, 6 runs (117 atoms): 2,857 to 3,039 s each on 4 vCPUs (AMD EPYC).", "r²SCAN relaxation of the glass in our DFT code, 6 runs (117 atoms): 100 to 266 s each on 16 vCPUs (AMD EPYC, Intel Xeon).", "levels of the glass in our DFT code, once with HSE06 and twice with dielectric-dependent PBE0, 6 runs (117 atoms): 205 to 927 s each on 16 vCPUs (AMD EPYC, Intel Xeon).", "melt and quench of the insulator on the channel with PET-MAD, 10 runs (291 atoms): 1,005 to 1,940 s each on 16 vCPUs (AMD EPYC, Intel Xeon).", "r²SCAN relaxation of the stack in our DFT code, 10 runs (387 atoms): 140 to 249 s each on 16 vCPUs (AMD EPYC, Intel Xeon)."]}